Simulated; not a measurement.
{"formula": "YBiCu2O2S2", "space_group": "P4mm", "property": "Bader charges", "method": {"name": "r²SCAN, with Bader's analysis of the density", "program": "our DFT code", "known_error": "In our tests on over 100 crystals, our DFT code's and VASP's mean charges of an element differed by 0.01 e in the median, and by about 0.3 e at most, in perchlorates, where our DFT code's match a calculation with all the electrons."}, "notes": ["Sites are numbered by element in the order of the structure's list, and are given only where an element's atoms differ by 0.05 e or more.", "A Bader charge is not an oxidation state: in a salt it's usually smaller, and in an alloy it also counts how the atoms share the space.", "Our own script averages the atoms' charges, and gives any maximum of the density on a bond between two like atoms of a non-metal or metalloid to those atoms.", "The values leave out spin–orbit coupling.", "The remaining notes are on the crystal's structure and ground state.", "r²SCAN binds monovalent Cu in oxides too weakly against divalent Cu and the metal, by about 0.1 eV for each Cu atom in our test against measurement. So it makes Cu₂O unstable against CuO and Cu, though the real one is stable.", "r²SCAN puts Cu's and Ag's filled d levels too high, so such a compound's gap is typically 0.6 to 1.1 eV too narrow, and can close.", "With spin–orbit coupling a gap in r²SCAN is usually too narrow, so it needn't be nearer the real one than the gap without."], "structure": {"cell": {"a": 3.826, "c": 8.506}, "sites": [["Y", "1a", 0, 0, 0], ["Bi", "1b", 0.5, 0.5, 0.285], ["Cu", "2c", 0.5, 0, 0.6555], ["O", "2c", 0.5, 0, 0.1411], ["S", "1a", 0, 0, 0.4923], ["S", "1b", 0.5, 0.5, 0.8301]], "relaxed_in": "r²SCAN", "starting_structure": "a calculated one from the Open Quantum Materials Database"}, "values": {"mean_charges_e": {"Y": 2.17, "Bi": 1.85, "Cu": 0.44, "O": -1.33, "S": -1.12}, "charges_of_unlike_sites_e": {"S1": -1.04, "S2": -1.21}, "mean_basin_volumes_Å3": {"Y": 13.2, "Bi": 18.3, "Cu": 12.2, "O": 12.2, "S": 22.1}}, "ground_state": {"method": "r²SCAN", "program": "our DFT code", "energy_above_hull_meV_per_atom": 25, "magnetic_order": "none"}, "run_times": {"this_property": ["Our DFT code, r²SCAN single point with Bader charges (8 atoms, 294 k-points): 15 s on 4 vCPUs (AMD EPYC)."]}}